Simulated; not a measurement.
{"formula": "La2Cu(SeO3)4", "space_group": "P2_1/c", "property": "pair of antisites", "of": {"defect": "Cu and La on each other's sites", "charge": 0}, "method": {"name": "r²SCAN supercell, relaxed in a fixed cell", "program": "dft", "known_error": "It wasn't checked against measurement; in our tests larger cells changed it by up to 0.52 eV, and may change it by more where the two atoms aren't neighbours or leave their sites."}, "notes": ["Two nearby atoms of unlike elements, from among Cu and La, were exchanged in an antiferromagnetic supercell of 76 atoms that repeats every 11.0 Å, and all atoms were relaxed in the fixed cell.", "Only the neutral defect was calculated, though in a crystal with a gap a charged one may cost less.", "The remaining notes are on the crystal's structure and ground state.", "r²SCAN can choose the wrong magnetic order, or give one to a crystal that really has none."], "caution": "The crystal's structure or ground state is in some doubt; see the notes after the results.", "values": {"energy_to_exchange_two_nearby_atoms_eV": 3.17}, "structure": {"cell": {"a": 10.627, "b": 7.147, "c": 8.433, "beta": 110.67}, "sites": [["La", "4e", 0.4158, 0.1684, 0.2631], ["Cu", "2a", 0, 0, 0], ["Se", "4e", 0.1275, 0.171, 0.3711], ["Se", "4e", 0.311, 0.6805, 0.368], ["O", "4e", 0.056, 0.1129, 0.8303], ["O", "4e", 0.1433, 0.1281, 0.1768], ["O", "4e", 0.2934, 0.2168, 0.4696], ["O", "4e", 0.3471, 0.6152, 0.571], ["O", "4e", 0.3805, 0.5137, 0.2797], ["O", "4e", 0.4384, 0.6555, 0.9069]], "relaxed_in": "r²SCAN", "starting_structure": "a calculated one from the Materials Project"}, "ground_state": {"method": "r²SCAN", "program": "dft", "energy_above_hull_meV_per_atom": 0, "magnetic_order": "antiferromagnetic"}, "notes_on_the_results": {"notes": ["The pair is Cu–La (4.36 Å), whose exchange takes 3.17 eV.", "The mean distance to the atoms that were nearest to each site goes from 1.93 to 2.35 Å with La on Cu's site (4 O, which end at 2.27 to 2.43 Å) and from 2.60 to 2.71 Å with Cu on La's site (9 O, which end at 1.94 to 3.70 Å). Those atoms are each site's nearest before the swap, and needn't be so afterwards. The distances that shorten by 0.4 Å or more, to under 3.6 Å, are 1 La–O from 3.62 to 2.36 Å, 2 Cu–O from 2.55 to 1.94 Å, 1 La–O from 3.82 to 2.84 Å, 2 Cu–O from 2.63 to 2.11 Å, 1 La–Se from 4.05 to 3.50 Å, 1 Cu–Se from 4.30 to 3.51 Å and 19 more, which may include new bonds. In all, 1 Cu, 1 La, 2 Se and 6 O move by 0.6 to 1.6 Å.", "The exchanged atoms' moments: Cu +0.7 μB, against +0.7 on its own site. Each is counted in a sphere whose size follows the atom's shortest bond, so part of a change can come from that. The crystal's gap in r²SCAN is 1.89 eV, and the swap leaves 1.0 empty states in it, about 0.9 eV above the valence band. Further empty levels lie down to about 0.2 eV under the conduction band.", "One La lies 7.1 Å away, about as far as the supercell reaches, yet its bond to one O, which is 6.1 Å from the defect, goes from 2.87 to 2.62 Å. So the distortion may be that of the defect and its copies together, and a lone one's may differ. A learned potential (PET-OMat) finds the crystal itself ready to distort, which may be its own error, so DFT started from the undistorted crystal. Other minima weren't looked for, and one may be lower.", "The remaining notes are on the crystal's structure and ground state.", "Without a U, the gap in r²SCAN of a compound with moments on an open d shell can be several times too narrow."]}, "run_times": {"this_property": ["The learned potential PET-OMat, relaxations of a supercell with an antisite pair (76 atoms, 1 defect position): 85 s on 16 vCPUs (Intel Xeon).", "r²SCAN relaxation in a fixed cell, 2 runs (76 atoms, 9 k-points, spin-polarised): 73 s (8 steps) and 2.4 min (15 steps) on 16 vCPUs (AMD EPYC).", "r²SCAN single point, 5 runs (spin-polarised): from 10 s (38 atoms, 18 k-points) to 2.3 min (76 atoms, 18 k-points) on 16 vCPUs, summing to 5.5 min.", "Together these used 2.8 vCPU-hours.", "Its runs, timed or not, include those on the perfect crystal."]}}